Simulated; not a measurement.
{"formula": "Rh5Zn2GeB2", "space_group": "P4/mbm", "property": "Bader charges", "method": {"name": "r²SCAN, with Bader's analysis of the density", "program": "our DFT code", "known_error": "In our tests on over 100 crystals, our DFT code's and VASP's mean charges of an element differed by 0.01 e in the median, and by about 0.3 e at most, in perchlorates, where our DFT code's match a calculation with all the electrons."}, "notes": ["A Bader charge is not an oxidation state: in a salt it's usually smaller, and in an alloy it also counts how the atoms share the space.", "Our own script averages the atoms' charges, and gives any maximum of the density on a bond between two like atoms of a non-metal or metalloid to those atoms.", "Electrons between the atoms, as in an electride, count as an atom's unless the density has a maximum there."], "values": {"mean_charges_e": {"Rh": -0.38, "Zn": 0.68, "Ge": 0.38, "B": 0.08}, "mean_basin_volumes_Å3": {"Rh": 15.2, "Zn": 11.0, "Ge": 12.1, "B": 6.7}}, "structure": {"cell": {"a": 9.288, "c": 2.863}, "sites": [["Rh", "2c", 0, 0.5, 0.5], ["Rh", "8j", 0.0779, 0.2101, 0.5], ["Zn", "4g", 0.1736, 0.6736, 0], ["Ge", "2a", 0, 0, 0], ["B", "4g", 0.3737, 0.8737, 0]], "relaxed_in": "r²SCAN", "starting_structure": "a calculated one from the Alexandria database"}, "ground_state": {"method": "r²SCAN", "program": "our DFT code", "energy_above_hull_meV_per_atom": 36, "magnetic_order": "none"}, "run_times": {"this_property": ["Our DFT code, r²SCAN single point with Bader charges (20 atoms, 352 k-points): 24 s on 16 vCPUs (Intel Xeon)."]}}